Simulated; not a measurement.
{"formula": "ScCoPtSn", "space_group": "F-43m", "property": "magnetocrystalline anisotropy and orbital moments", "method": {"name": "r²SCAN with spin–orbit coupling, by second variation with a local stand-in for r²SCAN's exchange–correlation kernel in the spins' response", "program": "dft", "known_error": "We haven't tested its orbital moments against measurements."}, "notes": ["Orbital moments are means over a site's atoms, within atomic spheres, in second variation, and positive where parallel to the atom's spin.", "The finest k-mesh has 512 points, with 49 empty bands and a smearing of 0.1 eV.", "The remaining notes are on the crystal's structure and ground state.", "r²SCAN puts the magnetic metals Cr, Fe and Co too low in energy beside many of their compounds, so one that has been made can seem unstable, most of all where that element is among its competing phases.", "r²SCAN can give a metal moments that are too large, or that the real one lacks, and can choose the wrong order."], "values": {"anisotropy_constant_MJ_per_m3": null, "spin_magnetisation_T": 0.34, "orbital_moments_μB": {"spins along a": {"Sc": -0.009, "Co": 0.044, "Pt": 0.03}}}, "structure": {"cell": {"a": 6.434}, "sites": [["Sc", "4a", 0, 0, 0], ["Co", "4c", 0.25, 0.25, 0.25], ["Pt", "4d", 0.75, 0.75, 0.75], ["Sn", "4b", 0.5, 0.5, 0.5]], "relaxed_in": "r²SCAN", "starting_structure": "a calculated one from the Open Quantum Materials Database"}, "ground_state": {"method": "r²SCAN", "program": "dft", "energy_above_hull_meV_per_atom": 127, "magnetic_order": "ferromagnetic"}, "notes_on_the_results": {"notes": ["Spin–orbit coupling is added to the collinear state by second variation. In r²SCAN the spin moments within atomic spheres are Co 1.77, Pt 0.21, Sn 0.04 μB.", "The crystal and its order are cubic, so to second order in the coupling no direction is favoured. The fourth-order constant that is left isn't calculated. In a metal it is usually some hundredths of a MJ/m³, but can be much more where an atom has a large orbital moment."]}, "run_times": {"this_property": ["r²SCAN single point with force-theorem magnetic anisotropy (4 atoms, 8×8×8 k-mesh, spin-polarised): 39 s on 4 vCPUs (Intel Xeon)."]}}